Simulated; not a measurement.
{"formula": "La2Zn", "space_group": "C2/m", "property": "relaxed structure and formation energy", "method": {"name": "r²SCAN", "program": "dft", "known_error": "On alloys and other crystals with few anions or none in our tests, it missed measured formation enthalpies by 0.05 eV per atom and volumes by 1.5% on average. Its competing phases and elements may have used any of our builds. Put on one zero, their energies agreed within 0.13 meV per atom in nine of ten, but about one magnetic run in fifty ended in another state."}, "notes": ["The hull is built from a list of measured and predicted phases of these elements, in the same method. Most of those were relaxed by a learned potential and then loosely by DFT, which in a few left the potential's cell as it was.", "The states at the Fermi level are averaged over about 0.1 eV.", "A label such as La1 counts that element's sites, in the structure's order.", "The formation energy is relative to double hcp La and hcp Zn."], "values": {"formation_energy_eV_per_atom": -0.185, "energy_above_hull_meV_per_atom": 57, "cohesive_energy_eV_per_atom": 3.3, "band_gap_eV": 0.0, "states_at_fermi_level_per_eV_per_atom": 0.92, "unenhanced_sommerfeld_coefficient_mJ_per_K2_per_mol_of_atoms": 2.18, "density_g_per_cm3": 6.32, "volume_Å3_per_atom": 30.05, "magnetic_order": "none", "dimensions_of_bonding": 3, "is_polar": false, "nearest_neighbours_Å": {"Zn–Zn": 2.82, "La–Zn": 3.17}, "neighbours": {"La1": "5 Zn (2 at 3.19, 2 at 3.21 and 1 at 3.63 Å) and 8 La (2 at 3.75, 4 at 3.77 and 2 at 3.98 Å)", "La2": "3 Zn (2 at 3.17 and 1 at 3.50 Å) and 9 La at 3.50 to 3.77 Å [anticuboctahedron]", "Zn": "1 Zn at 2.82 Å and 8 La at 3.17 to 3.63 Å"}, "lowest_mixture_of_other_formulas": [{"formula": "La5Zn3", "space_group": "P4/mmm", "share_of_atoms": 0.889, "formation_energy_eV_per_atom": -0.261, "structure_is_from": "Alexandria"}, {"formula": "La", "share_of_atoms": 0.111}], "energy_above_that_mixture_meV_per_atom": 47}, "structure": {"cell": {"a": 12.464, "b": 3.766, "c": 9.169, "beta": 123.09}, "sites": [["La", "4i", 0.0842, 0, 0.3462], ["La", "4i", 0.3411, 0, 0.942], ["Zn", "4i", 0.3762, 0, 0.3475]], "relaxed_in": "r²SCAN", "before_relaxation": {"source": "a calculated one from the Alexandria database", "space_group": "C2/m", "cell": {"a": 12.509, "b": 3.745, "c": 9.186, "beta": 123}, "sites": [["La", "4i", 0.0861, 0, 0.346], ["La", "4i", 0.3416, 0, 0.9423], ["Zn", "4i", 0.3762, 0, 0.3462]]}}, "notes_on_the_results": {"notes": ["DFT reaches this structure both by itself and after a learned potential has taken the relaxation's first steps. No distortion of lower symmetry was looked for, except any that an order of spins or orbitals brings, so the crystal may be unstable against one.", "The crystal lies 57 meV per atom above another structure of this formula, one built by analogy with a form of La₂Mg, in space group I4/mmm. That structure has a formation energy of −0.242 eV per atom and 30.2 Å³ per atom, and is listed with 3 atoms in its primitive cell. On its own mesh of k-points, that structure's gap is zero in r²SCAN.", "No lower state came from starting with parallel or opposed spins. The first, coarse run had moments, which died in the relaxation."]}, "run_times": {"relaxation_and_ground_state": ["The learned potential PET-MAD, first guess at the structure, which DFT may not use (6 atoms): 12 s on 4 vCPUs (AMD EPYC).", "r²SCAN single point, 14 runs (6 atoms): from 11 s (200 k-points, light settings) to 73 s (200 k-points, spin-polarised, light settings) on 4 vCPUs (Intel Xeon), summing to 8.3 min.", "r²SCAN single point, 6 runs (12 atoms, spin-polarised, light settings): from 17 s (100 k-points) to 40 s (120 k-points) on 16 vCPUs (Intel Xeon), summing to 3.0 min.", "r²SCAN relaxation, 2 runs (6 atoms, 240 k-points, spin-polarised, 8 steps): 32 s to 2.1 min each on 16 vCPUs.", "r²SCAN relaxation (6 atoms, 108 k-points, 4 steps): 19 s on 4 vCPUs (Intel Xeon).", "r²SCAN single point with band energies (6 atoms, 240 k-points, bands at 314 k-points): 23 s on 16 vCPUs (Intel Xeon).", "Together these used 2.2 vCPU-hours."]}}